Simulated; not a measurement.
{"molecule": "Cu(NHMe)", "what": "How (methylamido)copper ionises, takes up an electron and breaks into ions, in the gas", "formula": "CH4CuN", "ligands": {"NHMe": "methylamido"}, "about": "Each species is calculated as one molecule in vacuum, in its lowest form found. Molecules are chosen to fill series, and some have never been made.", "series": ["The ions of M(NHMe), in the gas", "The ions of CuX, in the gas", "Ions by the loss of NHMe from M(NHMe), in the gas", "Ions by the loss of X from CuX, in the gas"], "method": {"program": "PySCF 2.15.1, with density fitting. Our own code converges most of its orbitals, by direct minimisation, moves the atoms, and does some of its sums in a faster order.", "structures": "Relaxed in ωB97X-D3(BJ) and def2-TZVP (def2-SVP on C and H past 12 atoms), with core potentials beyond Kr, and with diffuse s and p functions for an anion. Differences of its forces gave the harmonic vibrations. Hirshfeld's charges and spins rest on spherical, spin-restricted Hartree–Fock atoms in their ground configurations, with fractional fillings.", "search": "A neutral's shapes, conformers and spins were searched with the learned potential OrbMol-v2, and then with DFT. Each ion was relaxed in its likely spins, first in def2-SVP, from the neutral's structure, from forms that the potential proposed and, with up to 8 atoms, from stretched and bent ones. It's the lowest form that any start reached, even if its bonds changed. Other isomers weren't searched for, and may lie lower.", "energies": "Differences of single points on those structures, with all electrons and scalar relativity (X2C), in x2c-TZVPPall with diffuse s, p and d functions (on H, x2c-TZVPall with a diffuse s). Each electronic state is the lowest found in ωB97X-D3(BJ), and the other methods start from it. Open shells are unrestricted, and so is a singlet where that was found to lower it. The main method is ωB97M-V, whose VV10 term is added after convergence, and B2GP-PLYP is a double hybrid. Each species has the spin that is lowest in ωB97M-V, unless all three other functionals put another lower. PBE0, and r²SCAN more so, tend to spread a hole or an extra electron too widely, which makes such ions too stable. An anion counts only if it holds its electron, in ωB97M-V and at its own structure, since the energy of one that doesn't depends on the basis.", "CCSD(T)": "On BHandHLYP's determinant of the same state, in x2c-QZVPPall with diffuse s to f functions (on H, x2c-TZVPPall with diffuse s and p). The empty orbitals are cut to the natural ones with fillings over about 10⁻⁴, and MP2 adds the rest. The valence is correlated, with the outer core of groups 1 to 12 and the filled d shell of groups 13 and 14. It isn't extrapolated to a complete basis.", "shared_terms": "Every method's value includes the same spin–orbit shift, from two-component X2C with Boettger's screening, in a split-valence basis, with 30% exact and 70% non-collinear Slater exchange, whose spin part is scaled where a transition metal's spin would otherwise change. In tests that scaling itself lowered a state by up to 0.14 eV (2% of an ionisation energy), and which states had it isn't recorded. The shift can also miss much of a degenerate level's lowering, which matters most in small radicals of heavy metals. Adiabatic values and thresholds are for 0 K, with the same unscaled zero-point energies. Vertical ones have none. An affinity is positive where the anion lies below the neutral.", "neutrals_whose_search_was_refined_in_PBE0-D3(BJ)_in_dft": ["Cu(NHMe)", "NHMe"]}, "checks_against_measurements": ["On 24 measured vertical ionisation energies of transition metals' compounds (d⁰ and d¹⁰ halides and oxides, metallocenes and two carbonyls), ωB97M-V is off by a mean of 0.22 eV (2.3%), which passes the limit of 5% that was set beforehand, as do its trends. It had no case like this one, so this counts as unchecked.", "On 23 measured adiabatic ionisation energies of transition metals' compounds (small oxides, carbonyls, Cp compounds and three monofluorides), ωB97M-V is off by a mean of 0.22 eV (2.9%), which passes the limit of 5% that was set beforehand, as do its trends. It had no case like this one, so this counts as unchecked.", "On 36 measured adiabatic electron affinities of transition metals' compounds (mostly oxides and carbonyls, with only two halides), ωB97M-V is off by a mean of 0.20 eV (9.8%), which passes the limit of 12% that was set beforehand, as do its trends. It had no case like this one, so this counts as unchecked.", "On 14 measured vertical detachment energies (two thirds of them of metal halides' closed-shell anions), ωB97M-V is off by a mean of 0.13 eV (2.7%), but that is too few to judge. It gave no value for 1 more. Its mean signed error is -2.0%, and its largest is 0.22 eV. Its differences between related molecules are 17% off, and 5 of the 5 that are clearly not zero have the right sign. The other methods' mean errors are PBE0-D3(BJ) 11.1% on 14, r²SCAN-D4 15.0% on 14, B2GP-PLYP-D3(BJ) 5.4% on 14, CCSD(T) 1.2% on 14.", "On 16 measured thresholds of dissociative ionisation (of halomethanes, three hydrides and three carbonyls), ωB97M-V is off by a mean of 0.25 eV (2.1%), which passes the limit of 3% that was set beforehand, as do its trends. It had no case like this one, so this counts as unchecked.", "Vertical affinities and the other thresholds have no check of their own."], "check_of_the_search": "120 of these molecules, of up to 25 atoms, were drawn at random and calculated again from other starts, with twice the search. Of 63 main-group ones, 59 kept their ionisation energies and adiabatic affinity within 0.05 eV (about 0.5% of an ionisation energy), and in 1 a value changed by over 0.2 eV or only one search found the ion. Of 57 with a transition metal, 54 kept their ionisation energies and adiabatic affinity within 0.05 eV (about 0.5% of an ionisation energy), and in none a value changed by over 0.2 eV or only one search found the ion.", "check_in_a_second_code": "Psi4 1.11 repeated ωB97M-V's single points for 56 small molecules drawn at random, from its own first guess and with no search for the electronic state. Of 99 adiabatic ionisation energies and affinities, 88 agree within 0.02 eV (about 0.2% of an ionisation energy, or 1% of an affinity), and 9 differ by over 0.1 eV. In 8 of those Psi4's total energies are the higher, as they would be if it stopped in a higher state. The median difference is 0.3 meV. ", "ionisation": {"vertical_ionisation_energy": {"eV": {"ωB97M-V": 7.53, "PBE0-D3(BJ)": 7.47, "r²SCAN-D4": 7.51, "B2GP-PLYP-D3(BJ)": 7.63, "CCSD(T)": 7.62}, "agreement": "They agree on its sign, and span 0.16 eV (2% of ωB97M-V's).", "of_which_eV": {"spin–orbit": 0.0}}, "adiabatic_ionisation_energy": {"eV": {"ωB97M-V": 7.13, "PBE0-D3(BJ)": 7.1, "r²SCAN-D4": 7.19, "B2GP-PLYP-D3(BJ)": 7.23, "CCSD(T)": 7.25}, "agreement": "They agree on its sign, and span 0.15 eV (2% of ωB97M-V's).", "of_which_eV": {"zero-point": -0.02, "spin–orbit": 0.0}}, "the_ion's_relaxation_from_the_neutral's_structure_in_ωB97M-V_eV": -0.38, "the_orbital_that_is_emptied_in_ωB97M-V": {"percent_on": {"N 2p": 72, "H 1s": 9, "Cu 3d": 8, "Cu 4s": 6}, "rms_radius_Å": 1.5, "without_that_electron_it_is_a": "doublet"}}, "attachment": {"vertical_electron_affinity": {"eV": {"ωB97M-V": 0.6, "PBE0-D3(BJ)": 0.7, "r²SCAN-D4": 0.83, "B2GP-PLYP-D3(BJ)": 0.64, "CCSD(T)": 0.68}, "agreement": "They agree on its sign, and span 0.23 eV (38% of ωB97M-V's).", "of_which_eV": {"spin–orbit": 0.0}}, "adiabatic_electron_affinity": {"eV": {"ωB97M-V": 0.66, "PBE0-D3(BJ)": 0.76, "r²SCAN-D4": 0.86, "B2GP-PLYP-D3(BJ)": 0.68, "CCSD(T)": 0.71}, "agreement": "They agree on its sign, and span 0.20 eV (30% of ωB97M-V's).", "of_which_eV": {"zero-point": 0.04, "spin–orbit": 0.0}}, "anion's_vertical_detachment_energy": {"eV": {"ωB97M-V": 0.71, "PBE0-D3(BJ)": 0.82, "r²SCAN-D4": 0.95, "B2GP-PLYP-D3(BJ)": 0.75, "CCSD(T)": 0.8}, "agreement": "They agree on its sign, and span 0.24 eV (34% of ωB97M-V's).", "of_which_eV": {"spin–orbit": 0.0}}, "the_ion's_relaxation_from_the_neutral's_structure_in_ωB97M-V_eV": -0.03, "the_extra_electron's_orbital_in_the_relaxed_anion_in_ωB97M-V": {"percent_on": {"Cu 4s": 64, "N 2p": 10, "Cu 3d": 5, "beyond the free atoms' filled and partly filled shells": 17}, "rms_radius_Å": 2.5, "without_that_electron_it_is_a": "singlet"}}, "breaking": {"a_threshold_is": "The least energy that an electron has to bring, for two parts at rest in their lowest forms. An ion can appear later than that, since no barrier or rate of breaking is calculated, and attachment happens only at the molecule's resonances, which aren't calculated either. A negative threshold means that the step gives out energy. To break a bond into neutrals or an ion pair, an electron usually has to excite the molecule first, which can take several eV more than the energy given. Only the breaks that are listed were calculated, and another, such as one within a ligand or the loss of H2 or HX, may need less.", "breaks": [{"parts": [{"species": "Cu", "name": "copper atom", "spins": {"Cu": "doublet", "Cu⁺": "singlet", "Cu⁻": "singlet"}, "in_ωB97M-V_eV": {"adiabatic ionisation energy": 7.7, "adiabatic electron affinity": 1.09}}, {"species": "NHMe", "name": "methylaminyl radical", "spins": {"NHMe": "doublet", "NHMe⁺": "singlet", "NHMe⁻": "singlet"}, "in_ωB97M-V_eV": {"adiabatic ionisation energy, to NHMe⁺ (rearranged)": 5.94, "adiabatic electron affinity": 0.39}, "notes": ["NHMe⁺ has 1 stretched or broken C–H bond (2.00 Å) and 1 new N–H contact at a bonding distance (1.02 Å).", "In the search's def2-SVP, the lowest form with the neutral's bonds is a triplet 3.9 eV higher, which may not be a minimum."]}], "thresholds": [{"bond dissociation energy at 0 K": "Cu(NHMe) → Cu + NHMe", "eV": {"ωB97M-V": 2.15, "PBE0-D3(BJ)": 1.98, "r²SCAN-D4": 2.17, "B2GP-PLYP-D3(BJ)": 2.18, "CCSD(T)": 2.32}, "agreement": "They agree on its sign, and span 0.34 eV (16% of ωB97M-V's).", "of_which_eV": {"zero-point": -0.1, "spin–orbit": 0.0}}, {"dissociative ionisation": "e⁻ + Cu(NHMe) → Cu⁺ + NHMe + 2 e⁻", "eV": {"ωB97M-V": 9.85, "PBE0-D3(BJ)": 9.97, "r²SCAN-D4": 10.45, "B2GP-PLYP-D3(BJ)": 10.01, "CCSD(T)": 10.06}, "agreement": "They agree on its sign, and span 0.60 eV (6% of ωB97M-V's).", "of_which_eV": {"zero-point": -0.1, "spin–orbit": 0.0}, "dissociation_energy_of_Cu(NHMe)⁺_into_these_in_ωB97M-V_eV": 2.72}, {"dissociative ionisation": "e⁻ + Cu(NHMe) → Cu + NHMe⁺ (rearranged) + 2 e⁻", "eV": {"ωB97M-V": 8.1, "PBE0-D3(BJ)": 8.08, "r²SCAN-D4": 8.37, "B2GP-PLYP-D3(BJ)": 8.13, "CCSD(T)": 8.27}, "agreement": "They agree on its sign, and span 0.29 eV (4% of ωB97M-V's).", "of_which_eV": {"zero-point": 0.04, "spin–orbit": 0.0}, "dissociation_energy_of_Cu(NHMe)⁺_into_these_in_ωB97M-V_eV": 0.97}, {"dissociative attachment": "e⁻ + Cu(NHMe) → Cu⁻ + NHMe", "eV": {"ωB97M-V": 1.06, "PBE0-D3(BJ)": 0.89, "r²SCAN-D4": 0.93, "B2GP-PLYP-D3(BJ)": 1.11, "CCSD(T)": 1.09}, "agreement": "They agree on its sign, and span 0.22 eV (21% of ωB97M-V's).", "of_which_eV": {"zero-point": -0.1, "spin–orbit": 0.0}, "dissociation_energy_of_Cu(NHMe)⁻_into_these_in_ωB97M-V_eV": 1.73}, {"dissociative attachment": "e⁻ + Cu(NHMe) → Cu + NHMe⁻", "eV": {"ωB97M-V": 1.77, "PBE0-D3(BJ)": 1.71, "r²SCAN-D4": 1.92, "B2GP-PLYP-D3(BJ)": 1.82, "CCSD(T)": 1.88}, "agreement": "They agree on its sign, and span 0.21 eV (12% of ωB97M-V's).", "of_which_eV": {"zero-point": -0.16, "spin–orbit": 0.0}, "dissociation_energy_of_Cu(NHMe)⁻_into_these_in_ωB97M-V_eV": 2.43}, {"ion pair": "e⁻ + Cu(NHMe) → Cu⁻ + NHMe⁺ (rearranged) + e⁻", "eV": {"ωB97M-V": 7.01, "PBE0-D3(BJ)": 6.99, "r²SCAN-D4": 7.12, "B2GP-PLYP-D3(BJ)": 7.07, "CCSD(T)": 7.04}, "agreement": "They agree on its sign, and span 0.13 eV (2% of ωB97M-V's).", "of_which_eV": {"zero-point": 0.04, "spin–orbit": 0.0}}]}], "notes": ["In ωB97M-V the lowest dissociative ionisation here is e⁻ + Cu(NHMe) → Cu + NHMe⁺ (rearranged) + 2 e⁻, at 8.10 eV. It's the lowest in the other methods too.", "Of the thresholds given, the lowest whose ion keeps its own bonds is e⁻ + Cu(NHMe) → Cu⁺ + NHMe + 2 e⁻, at 9.85 eV.", "In ωB97M-V the lowest dissociative attachment here is e⁻ + Cu(NHMe) → Cu⁻ + NHMe, at 1.06 eV. It's the lowest in the other methods too."]}, "structures": [{"species": "Cu(NHMe)", "spin": "singlet", "in_ωB97X-D3(BJ)": {"parts": [{"part": "Cu", "count": 1, "Hirshfeld_charge_e": 0.36}, {"part": "NHMe", "count": 1, "distances_Å": {"Cu–N": 1.829}, "Hirshfeld_charge_e": -0.36}], "zero_point_energy_eV": 1.444, "harmonic_wavenumbers_cm⁻¹": "182 217 525 600 1067 1096 1134 1371 1457 1495 1521 2978 3024 3090 3541", "atoms_Å": "Cu 0.000 0.000 0.000; C 1.058 2.371 -1.133; N -0.099 1.482 -1.066; H 0.804 3.277 -1.701; H 1.334 2.699 -0.126; H 1.962 1.943 -1.594; H -0.367 1.218 -2.008"}}, {"species": "Cu(NHMe)⁺", "spin": "doublet", "⟨S²⟩_in_ωB97M-V": 0.76, "starts_relaxed": {"by the learned potential": 18, "by DFT": 3}, "in_ωB97X-D3(BJ)": {"parts": [{"part": "Cu", "count": 1, "Hirshfeld_charge_e": 0.7, "Hirshfeld_spin": 0.08}, {"part": "NHMe", "count": 1, "distances_Å": {"Cu–N": 1.886}, "Hirshfeld_charge_e": 0.3, "Hirshfeld_spin": 0.92}], "zero_point_energy_eV": 1.424, "harmonic_wavenumbers_cm⁻¹": "99 217 445 568 990 1035 1128 1355 1403 1459 1503 3013 3064 3192 3508", "atoms_Å": "Cu 0.000 0.000 0.000; C -2.637 0.624 -1.294; N -1.857 -0.082 -0.318; H -3.174 -0.100 -1.923; H -2.020 1.273 -1.911; H -3.411 1.214 -0.781; H -2.448 -0.692 0.249"}}, {"species": "Cu(NHMe)⁻", "spin": "doublet", "⟨S²⟩_in_ωB97M-V": 0.76, "starts_relaxed": {"by the learned potential": 14, "by DFT": 3}, "in_ωB97X-D3(BJ)": {"parts": [{"part": "Cu", "count": 1, "Hirshfeld_charge_e": -0.42, "Hirshfeld_spin": 0.91}, {"part": "NHMe", "count": 1, "distances_Å": {"Cu–N": 1.903}, "Hirshfeld_charge_e": -0.58, "Hirshfeld_spin": 0.09}], "zero_point_energy_eV": 1.404, "harmonic_wavenumbers_cm⁻¹": "135 186 433 492 1048 1095 1130 1362 1442 1485 1510 2878 2902 3044 3509", "atoms_Å": "Cu 0.000 0.000 0.000; C 1.037 2.422 -1.276; N -0.068 1.489 -1.182; H 0.772 3.346 -1.826; H 1.337 2.742 -0.271; H 1.957 2.032 -1.758; H -0.352 1.221 -2.119"}}], "run_times": ["ωB97X-D3(BJ) relaxations of a neutral species, with its vibrations, and its single points in four functionals and with spin–orbit coupling, and its ions at that structure, its Hartree–Fock orbitals and its dipole in small fields, in PySCF, 3 runs (1 to 7 atoms): 34 to 280 s each on 4 vCPUs (AMD EPYC).", "CCSD(T) in a quadruple-zeta basis, in PySCF, 6 runs (7 atoms): 68 to 452 s each on 8 vCPUs (AMD EPYC).", "search over the ions' shapes, conformers and spins, with the learned potential OrbMol-v2, 2 runs (6 to 7 atoms): 20 to 38 s each on 4 vCPUs (AMD EPYC).", "ωB97X-D3(BJ) relaxations of a cation, with its vibrations, and its single points in four functionals and with spin–orbit coupling, in PySCF, 3 runs (1 to 7 atoms): 14 to 359 s each on 4 vCPUs (AMD EPYC).", "ωB97X-D3(BJ) relaxations of an anion, with its vibrations, and its single points in four functionals and with spin–orbit coupling, in PySCF, 3 runs (1 to 7 atoms): 33 to 368 s each on 4 vCPUs (AMD EPYC).", "CCSD(T) in a quadruple-zeta basis, in PySCF, 6 runs (1 to 6 atoms): 12 to 38 s each on 4 vCPUs (AMD EPYC)."]}